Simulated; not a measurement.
{"material": "amorphous HfMgO₃ on 4H-SiC", "family": "amorphous insulators on GaN and silicon carbide", "design": {"channel": "4H-SiC", "host": "Hf", "guest": "Mg", "share": 0.5, "nitrogen": 0}, "what": "one periodic stack of amorphous HfMgO₃ and 4H-SiC(0001), with two interfaces", "formula": "Hf21Mg21C120H24O75Si120", "method": "Quenched from the melt with the learned potential PET-MAD, and partly relaxed in r²SCAN with the channel's inner planes held. The barriers use this stack's line-up, HSE06 edges for the channel, and dielectric-dependent PBE0 edges for the vibrating glass. The channel is two mirrored halves, whose backs are capped with hydrogen and face each other across a gap.", "check_against_measurements": {"summary": "Barriers for holes were compared with 18 photoemission values from three groups, mostly of simple oxides on GaN. A change of insulator within one group's values was 0.63 eV off, against 1.03 eV for predicting no change, but among the metal oxides alone it was hardly better than predicting no change. Barriers for electrons failed the same check (1.6 eV off, no better than no change), and oxynitrides, the interface's own dipole and the other properties are unchecked.", "properties": {"barrier for holes": {"bar": "missed, with an error in a change of 0.63 eV, where 0.5 was allowed and predicting no change gives 1.03", "least_change_taken_as_resolved": "0.65 eV"}}, "failed": {"barrier for electrons": "an error in a change of 1.63 eV, against a bar of 0.50 and 1.60 for predicting no change"}}, "known_limit": "Against 12 measured cases on GaN and SiC, ten of this method's conduction edges were within about 0.8 eV, as often high as low. MgO's was about 3 eV too low, and that of an oxide of Al and Ti 1.5 eV too high. So a change in the barrier for electrons between insulators was no better than predicting none.", "caveats": ["By our own rule, a cell is partly crystallised if its cations' strongest Bragg peak is over half a perfect crystal's. Glassy ones have 0.15 to 0.4 of it, and some lie between.", "The hybrid's gaps of these glasses can miss those of real films by about 2 eV either way. Silica's is 9.9 eV against a measured 8.9 (Afanas'ev and Stesmans, 2000), and MgO's barriers on GaN are 2.3 eV for holes and 0.1 for electrons, against a measured 1.2 and 2.8 (Supardan and colleagues, 2019)."], "against_photoemission": "This very pair wasn't compared. In the check's Al₂Hf₂O₇ on 4H-SiC, the insulator's conduction edge over the channel's valence edge is 0.24 eV below one group's measured value, and the barrier for holes is 1.01 eV above one group's measured value. In the check's HfO₂ on 4H-SiC, the insulator's conduction edge over the channel's valence edge is 0.23 eV above one group's measured value, and the barrier for holes is 0.57 eV above one group's measured value. This design may miss by another amount.", "quench_ps": 13.8, "partly_crystallised": false, "strongest_bragg_peak_of_the_cations": 0.362, "barriers_ev": {"electrons": 1.007, "holes": 2.021}, "r2scan_gap_at_one_k_point_ev": 2.735, "largest_force_left_ev_angstrom": 0.054, "structure_from_learned_potential": {"lattice_angstrom": [[9.228, 5.328, 0.0], [-9.228, 5.328, 0.0], [0.0, 0.0, 46.066]], "sites_fractional": [["Si", 0.998, 0.5026, 0.5951], ["Si", 0.1653, 0.8359, 0.5936], ["Si", 0.998, 0.0021, 0.5944], ["Si", 0.1657, 0.335, 0.5956], ["Si", 0.3317, 0.6684, 0.5934], ["Si", 0.3302, 0.1658, 0.5969], ["Si", 0.4982, 0.502, 0.5946], ["Si", 0.6655, 0.8341, 0.5941], ["Si", 0.4993, 0.0014, 0.597], ["Si", 0.6641, 0.3342, 0.5939], ["Si", 0.8323, 0.6684, 0.5943], ["Si", 0.8335, 0.1703, 0.5944], ["C", 0.1641, 0.6681, 0.581], ["C", 0.3329, 0.0018, 0.5817], ["C", 0.165, 0.1684, 0.5821], ["C", 0.3309, 0.4998, 0.581], ["C", 0.4997, 0.8351, 0.5815], ["C", 0.4959, 0.3332, 0.5819], ["C", 0.666, 0.6674, 0.5811], ["C", 0.8324, 0.0022, 0.5811], ["C", 0.666, 0.1675, 0.5816], ["C", 0.833, 0.5025, 0.581], ["C", 0.998, 0.8357, 0.5811], ["C", 0.0007, 0.337, 0.5819], ["Si", 0.166, 0.6668, 0.54], ["Si", 0.3337, 0.0007, 0.5406], ["Si", 0.1666, 0.1671, 0.5406], ["Si", 0.3327, 0.4994, 0.5401], ["Si", 0.5, 0.834, 0.5404], ["Si", 0.4987, 0.3328, 0.5406], ["Si", 0.6665, 0.6665, 0.5401], ["Si", 0.8332, 0.0004, 0.5401], ["Si", 0.6662, 0.1663, 0.5405], ["Si", 0.8335, 0.5005, 0.5401], ["Si", 0.9996, 0.8339, 0.54], ["Si", 0.0003, 0.3341, 0.5404], ["C", 0.1667, 0.5, 0.5267], ["C", 0.3333, 0.8333, 0.5267], ["C", 0.1667, 1.0, 0.5267], ["C", 0.3333, 0.3333, 0.5267], ["C", 0.5, 0.6667, 0.5267], ["C", 0.5, 0.1667, 0.5267], ["C", 0.6667, 0.5, 0.5267], ["C", 0.8333, 0.8333, 0.5267], ["C", 0.6667, 1.0, 0.5267], ["C", 0.8333, 0.3333, 0.5267], ["C", 0.0, 0.6667, 0.5267], ["C", 0.0, 0.1667, 0.5267], ["Si", 0.1667, 0.5, 0.4856], ["Si", 0.3333, 0.8333, 0.4856], ["Si", 0.1667, 1.0, 0.4856], ["Si", 0.3333, 0.3333, 0.4856], ["Si", 0.5, 0.6667, 0.4856], ["Si", 0.5, 0.1667, 0.4856], ["Si", 0.6667, 0.5, 0.4856], ["Si", 0.8333, 0.8333, 0.4856], ["Si", 0.6667, 1.0, 0.4856], ["Si", 0.8333, 0.3333, 0.4856], ["Si", 0.0, 0.6667, 0.4856], ["Si", 0.0, 0.1667, 0.4856], ["C", 0.1667, 0.6667, 0.4719], ["C", 0.3333, 0.0, 0.4719], ["C", 0.1667, 0.1667, 0.4719], ["C", 0.3333, 0.5, 0.4719], ["C", 0.5, 0.8333, 0.4719], ["C", 0.5, 0.3333, 0.4719], ["C", 0.6667, 0.6667, 0.4719], ["C", 0.8333, 0.0, 0.4719], ["C", 0.6667, 0.1667, 0.4719], ["C", 0.8333, 0.5, 0.4719], ["C", 0.0, 0.8333, 0.4719], ["C", 0.0, 0.3333, 0.4719], ["Si", 0.1667, 0.6667, 0.4309], ["Si", 0.3333, 0.0, 0.4309], ["Si", 0.1667, 0.1667, 0.4309], ["Si", 0.3333, 0.5, 0.4309], ["Si", 0.5, 0.8333, 0.4309], ["Si", 0.5, 0.3333, 0.4309], ["Si", 0.6667, 0.6667, 0.4309], ["Si", 0.8333, 0.0, 0.4309], ["Si", 0.6667, 0.1667, 0.4309], ["Si", 0.8333, 0.5, 0.4309], ["Si", 0.0, 0.8333, 0.4309], ["Si", 0.0, 0.3333, 0.4309], ["C", 1.0, 0.5, 0.4174], ["C", 0.1667, 0.8333, 0.4174], ["C", 0.0, 0.0, 0.4174], ["C", 0.1667, 0.3333, 0.4174], ["C", 0.3333, 0.6667, 0.4174], ["C", 0.3333, 0.1667, 0.4174], ["C", 0.5, 0.5, 0.4174], ["C", 0.6667, 0.8333, 0.4174], ["C", 0.5, 1.0, 0.4174], ["C", 0.6667, 0.3333, 0.4174], ["C", 0.8333, 0.6667, 0.4174], ["C", 0.8333, 0.1667, 0.4174], ["Si", 1.0, 0.5, 0.3763], ["Si", 0.1667, 0.8333, 0.3763], ["Si", 0.0, 0.0, 0.3763], ["Si", 0.1667, 0.3333, 0.3763], ["Si", 0.3333, 0.6667, 0.3763], ["Si", 0.3333, 0.1667, 0.3763], ["Si", 0.5, 0.5, 0.3763], ["Si", 0.6667, 0.8333, 0.3763], ["Si", 0.5, 1.0, 0.3763], ["Si", 0.6667, 0.3333, 0.3763], ["Si", 0.8333, 0.6667, 0.3763], ["Si", 0.8333, 0.1667, 0.3763], ["C", 0.1667, 0.6667, 0.3626], ["C", 0.3333, 0.0, 0.3626], ["C", 0.1667, 0.1667, 0.3626], ["C", 0.3333, 0.5, 0.3626], ["C", 0.5, 0.8333, 0.3626], ["C", 0.5, 0.3333, 0.3626], ["C", 0.6667, 0.6667, 0.3626], ["C", 0.8333, 0.0, 0.3626], ["C", 0.6667, 0.1667, 0.3626], ["C", 0.8333, 0.5, 0.3626], ["C", 0.0, 0.8333, 0.3626], ["C", 0.0, 0.3333, 0.3626], ["H", 0.1667, 0.6667, 0.3393], ["H", 0.3333, 0.0, 0.3393], ["H", 0.1667, 0.1667, 0.3393], ["H", 0.3333, 0.5, 0.3393], ["H", 0.5, 0.8333, 0.3393], ["H", 0.5, 0.3333, 0.3393], ["H", 0.6667, 0.6667, 0.3393], ["H", 0.8333, 0.0, 0.3393], ["H", 0.6667, 0.1667, 0.3393], ["H", 0.8333, 0.5, 0.3393], ["H", 0.0, 0.8333, 0.3393], ["H", 0.0, 0.3333, 0.3393], ["Si", 0.0003, 0.5004, 0.0], ["Si", 0.1669, 0.8347, 0.9993], ["Si", 0.0003, 0.0017, 0.0015], ["Si", 0.1686, 0.3374, 0.001], ["Si", 0.3365, 0.6695, 0.0008], ["Si", 0.3285, 0.167, 0.9971], ["Si", 0.4962, 0.4967, 0.0], ["Si", 0.6659, 0.8311, 1.0], ["Si", 0.5017, 0.0006, 0.9991], ["Si", 0.6686, 0.3339, 0.9992], ["Si", 0.8338, 0.6662, 0.0001], ["Si", 0.8357, 0.1674, 0.9994], ["C", 0.1671, 0.6672, 0.0133], ["C", 0.3344, 0.0023, 0.0119], ["C", 0.1674, 0.1691, 0.0139], ["C", 0.3348, 0.5025, 0.0144], ["C", 0.5021, 0.8355, 0.0136], ["C", 0.499, 0.3308, 0.0121], ["C", 0.665, 0.6648, 0.0134], ["C", 0.8313, 0.9996, 0.0135], ["C", 0.6683, 0.1671, 0.0129], ["C", 0.834, 0.4995, 0.0135], ["C", 0.0008, 0.8339, 0.0136], ["C", 0.9992, 0.3337, 0.0134], ["Si", 0.1665, 0.6668, 0.0546], ["Si", 0.3336, 0.0008, 0.0539], ["Si", 0.1674, 0.1672, 0.0547], ["Si", 0.3338, 0.5006, 0.055], ["Si", 0.5005, 0.8339, 0.0547], ["Si", 0.4995, 0.3324, 0.054], ["Si", 0.6662, 0.6663, 0.0545], ["Si", 0.8326, 0.0, 0.0547], ["Si", 0.6669, 0.1667, 0.0543], ["Si", 0.8334, 0.4997, 0.0546], ["Si", 0.0004, 0.8333, 0.0546], ["Si", 0.9995, 0.3332, 0.0547], ["C", 0.1667, 0.5, 0.0682], ["C", 0.3333, 0.8333, 0.0682], ["C", 0.1667, 1.0, 0.0682], ["C", 0.3333, 0.3333, 0.0682], ["C", 0.5, 0.6667, 0.0682], ["C", 0.5, 0.1667, 0.0682], ["C", 0.6667, 0.5, 0.0682], ["C", 0.8333, 0.8333, 0.0682], ["C", 0.6667, 1.0, 0.0682], ["C", 0.8333, 0.3333, 0.0682], ["C", 0.0, 0.6667, 0.0682], ["C", 0.0, 0.1667, 0.0682], ["Si", 0.1667, 0.5, 0.1093], ["Si", 0.3333, 0.8333, 0.1093], ["Si", 0.1667, 1.0, 0.1093], ["Si", 0.3333, 0.3333, 0.1093], ["Si", 0.5, 0.6667, 0.1093], ["Si", 0.5, 0.1667, 0.1093], ["Si", 0.6667, 0.5, 0.1093], ["Si", 0.8333, 0.8333, 0.1093], ["Si", 0.6667, 1.0, 0.1093], ["Si", 0.8333, 0.3333, 0.1093], ["Si", 0.0, 0.6667, 0.1093], ["Si", 0.0, 0.1667, 0.1093], ["C", 0.1667, 0.6667, 0.123], ["C", 0.3333, 0.0, 0.123], ["C", 0.1667, 0.1667, 0.123], ["C", 0.3333, 0.5, 0.123], ["C", 0.5, 0.8333, 0.123], ["C", 0.5, 0.3333, 0.123], ["C", 0.6667, 0.6667, 0.123], ["C", 0.8333, 0.0, 0.123], ["C", 0.6667, 0.1667, 0.123], ["C", 0.8333, 0.5, 0.123], ["C", 0.0, 0.8333, 0.123], ["C", 0.0, 0.3333, 0.123], ["Si", 0.1667, 0.6667, 0.164], ["Si", 0.3333, 0.0, 0.164], ["Si", 0.1667, 0.1667, 0.164], ["Si", 0.3333, 0.5, 0.164], ["Si", 0.5, 0.8333, 0.164], ["Si", 0.5, 0.3333, 0.164], ["Si", 0.6667, 0.6667, 0.164], ["Si", 0.8333, 0.0, 0.164], ["Si", 0.6667, 0.1667, 0.164], ["Si", 0.8333, 0.5, 0.164], ["Si", 0.0, 0.8333, 0.164], ["Si", 0.0, 0.3333, 0.164], ["C", 1.0, 0.5, 0.1775], ["C", 0.1667, 0.8333, 0.1775], ["C", 0.0, 0.0, 0.1775], ["C", 0.1667, 0.3333, 0.1775], ["C", 0.3333, 0.6667, 0.1775], ["C", 0.3333, 0.1667, 0.1775], ["C", 0.5, 0.5, 0.1775], ["C", 0.6667, 0.8333, 0.1775], ["C", 0.5, 1.0, 0.1775], ["C", 0.6667, 0.3333, 0.1775], ["C", 0.8333, 0.6667, 0.1775], ["C", 0.8333, 0.1667, 0.1775], ["Si", 1.0, 0.5, 0.2186], ["Si", 0.1667, 0.8333, 0.2186], ["Si", 0.0, 0.0, 0.2186], ["Si", 0.1667, 0.3333, 0.2186], ["Si", 0.3333, 0.6667, 0.2186], ["Si", 0.3333, 0.1667, 0.2186], ["Si", 0.5, 0.5, 0.2186], ["Si", 0.6667, 0.8333, 0.2186], ["Si", 0.5, 1.0, 0.2186], ["Si", 0.6667, 0.3333, 0.2186], ["Si", 0.8333, 0.6667, 0.2186], ["Si", 0.8333, 0.1667, 0.2186], ["C", 0.1667, 0.6667, 0.2323], ["C", 0.3333, 0.0, 0.2323], ["C", 0.1667, 0.1667, 0.2323], ["C", 0.3333, 0.5, 0.2323], ["C", 0.5, 0.8333, 0.2323], ["C", 0.5, 0.3333, 0.2323], ["C", 0.6667, 0.6667, 0.2323], ["C", 0.8333, 0.0, 0.2323], ["C", 0.6667, 0.1667, 0.2323], ["C", 0.8333, 0.5, 0.2323], ["C", 0.0, 0.8333, 0.2323], ["C", 0.0, 0.3333, 0.2323], ["H", 0.1667, 0.6667, 0.2556], ["H", 0.3333, 0.0, 0.2556], ["H", 0.1667, 0.1667, 0.2556], ["H", 0.3333, 0.5, 0.2556], ["H", 0.5, 0.8333, 0.2556], ["H", 0.5, 0.3333, 0.2556], ["H", 0.6667, 0.6667, 0.2556], ["H", 0.8333, 0.0, 0.2556], ["H", 0.6667, 0.1667, 0.2556], ["H", 0.8333, 0.5, 0.2556], ["H", 0.0, 0.8333, 0.2556], ["H", 0.0, 0.3333, 0.2556], ["Mg", 0.6836, 0.6988, 0.7626], ["O", 0.6638, 0.6579, 0.8033], ["O", 0.4932, 0.6264, 0.9144], ["O", 0.4958, 0.5201, 0.63], ["Hf", 0.3492, 0.8155, 0.8218], ["Mg", 0.173, 0.6949, 0.7149], ["O", 0.3353, 0.7929, 0.9101], ["O", 0.5179, 0.0024, 0.9631], ["Mg", 0.4032, 0.5755, 0.718], ["O", 0.3155, 0.1555, 0.6321], ["O", 0.0366, 0.6827, 0.9109], ["O", 0.441, 0.5824, 0.8562], ["O", 0.833, 0.8363, 0.6789], ["O", 0.9733, 0.6688, 0.6812], ["Hf", 0.1927, 0.8196, 0.8806], ["O", 0.6796, 0.3523, 0.7332], ["O", 0.3408, 0.375, 0.6869], ["O", 0.0321, 0.0635, 0.7395], ["O", 0.9927, 0.9985, 0.6312], ["Hf", 0.1775, 0.6732, 0.9397], ["O", 0.9646, 0.8372, 0.801], ["O", 0.1666, 0.829, 0.9636], ["O", 0.864, 0.7371, 0.7446], ["O", 0.5704, 0.1982, 0.9025], ["O", 0.6946, 0.0111, 0.6897], ["O", 0.9818, 0.1518, 0.6817], ["O", 0.0128, 0.7848, 0.8568], ["Hf", 0.8147, 0.0073, 0.6564], ["O", 0.2933, 0.8389, 0.681], ["Hf", 0.4981, 0.8748, 0.7601], ["Mg", 0.8858, 0.7554, 0.8917], ["O", 0.4837, 0.998, 0.793], ["O", 0.1739, 0.5246, 0.6792], ["O", 0.6646, 0.8235, 0.9636], ["Mg", 0.4022, 0.1615, 0.8777], ["O", 0.0149, 0.5582, 0.7463], ["O", 0.1688, 0.3373, 0.6325], ["Hf", 0.1319, 0.0478, 0.9315], ["O", 0.8451, 0.343, 0.9152], ["O", 0.6805, 0.9958, 0.9158], ["O", 0.6782, 0.8374, 0.6298], ["O", 0.6814, 0.3307, 0.9633], ["O", 0.8242, 0.6551, 0.9652], ["Mg", 0.4727, 0.8528, 0.6945], ["Hf", 0.8347, 0.3905, 0.7633], ["Hf", 0.3371, 0.5211, 0.6575], ["O", 0.9311, 0.9264, 0.9134], ["O", 0.8391, 0.2173, 0.7359], ["Hf", 0.1907, 0.0396, 0.7254], ["O", 0.8356, 0.6725, 0.6309], ["O", 0.8302, 0.3326, 0.6797], ["O", 0.3646, 0.7214, 0.7315], ["O", 0.7285, 0.5821, 0.9118], ["O", 0.5624, 0.2295, 0.8464], ["O", 0.0041, 0.5032, 0.9633], ["Hf", 0.8081, 0.477, 0.6576], ["O", 0.9934, 0.0042, 0.9665], ["Mg", 0.5662, 0.7259, 0.8282], ["Mg", 0.6546, 0.6706, 0.6553], ["Mg", 0.6572, 0.6468, 0.9448], ["O", 0.3588, 0.2164, 0.7367], ["Mg", 0.8299, 0.9828, 0.9417], ["O", 0.5191, 0.0106, 0.7278], ["O", 0.1506, 0.8293, 0.6297], ["Mg", 0.3747, 0.0353, 0.6585], ["O", 0.164, 0.0196, 0.6817], ["O", 0.5733, 0.9165, 0.8412], ["O", 0.1705, 0.8573, 0.739], ["O", 0.7818, 0.1857, 0.8582], ["O", 0.3055, 0.1653, 0.9618], ["Mg", 0.0172, 0.3327, 0.9371], ["Hf", 0.8569, 0.0516, 0.7247], ["O", 0.6722, 0.5196, 0.6807], ["Mg", 0.3322, 0.6245, 0.8851], ["Hf", 0.5714, 0.5455, 0.8807], ["Hf", 0.5036, 0.3658, 0.7108], ["O", 0.1839, 0.789, 0.7986], ["O", 0.2429, 0.6914, 0.856], ["Hf", 0.8207, 0.6697, 0.8268], ["O", 0.1981, 0.5007, 0.9179], ["O", 0.5581, 0.5519, 0.7328], ["Hf", 0.0142, 0.8461, 0.6588], ["O", 0.4944, 0.6812, 0.6804], ["O", 0.1333, 0.2234, 0.9193], ["Mg", 0.179, 0.6831, 0.6533], ["O", 0.4836, 0.4907, 0.9642], ["O", 0.9941, 0.5055, 0.6315], ["O", 0.4143, 0.3517, 0.8966], ["O", 0.2398, 0.0099, 0.9002], ["Mg", 0.8027, 0.6699, 0.7074], ["O", 0.6713, 0.3474, 0.6288], ["O", 0.6904, 0.8896, 0.7492], ["Mg", 0.8396, 0.5178, 0.9382], ["Hf", 0.3233, 0.4097, 0.9314], ["Mg", 0.1861, 0.1906, 0.6594], ["Hf", 0.0144, 0.7295, 0.7693], ["Mg", 0.7159, 0.9796, 0.8742], ["O", 0.8424, 0.1684, 0.9624], ["Hf", 0.6643, 0.1879, 0.7068], ["O", 0.4974, 0.0027, 0.6316], ["O", 0.3447, 0.6845, 0.9651], ["O", 0.735, 0.7552, 0.86], ["Mg", 0.5064, 0.8235, 0.9371], ["Mg", 0.1339, 0.9101, 0.8244], ["O", 0.8547, 0.5467, 0.7924], ["Hf", 0.7353, 0.3275, 0.8763], ["O", 0.4383, 0.7322, 0.7947], ["O", 0.3099, 0.9676, 0.8469], ["O", 0.1743, 0.3564, 0.9661], ["O", 0.7787, 0.2465, 0.7946], ["Hf", 0.634, 0.124, 0.8233], ["O", 0.7356, 0.5033, 0.8579], ["O", 0.3187, 0.6593, 0.6287], ["Hf", 0.6646, 0.1651, 0.9364], ["O", 0.5083, 0.2024, 0.686], ["O", 0.8491, 0.1725, 0.6303], ["Mg", 0.0027, 0.3405, 0.6617]]}, "structure_after_r2scan": {"lattice_angstrom": [[9.228, 5.328, 0.0], [-9.228, 5.328, 0.0], [0.0, 0.0, 46.066]], "sites_fractional": [["Si", 0.9986, 0.5013, 0.5953], ["Si", 0.1666, 0.8349, 0.5937], ["Si", 0.9986, 0.0011, 0.5942], ["Si", 0.1663, 0.3338, 0.5956], ["Si", 0.3324, 0.6674, 0.5938], ["Si", 0.3309, 0.1648, 0.5968], ["Si", 0.4993, 0.5014, 0.5948], ["Si", 0.6658, 0.8331, 0.5944], ["Si", 0.4998, 0.0006, 0.597], ["Si", 0.6643, 0.3332, 0.5942], ["Si", 0.8325, 0.667, 0.5944], ["Si", 0.8336, 0.1694, 0.5945], ["C", 0.1649, 0.6671, 0.5811], ["C", 0.3335, 0.001, 0.5817], ["C", 0.1656, 0.1676, 0.5821], ["C", 0.3318, 0.4993, 0.5812], ["C", 0.5, 0.834, 0.5817], ["C", 0.4968, 0.3327, 0.582], ["C", 0.6667, 0.6669, 0.5812], ["C", 0.8325, 0.0013, 0.5812], ["C", 0.6663, 0.167, 0.5816], ["C", 0.8332, 0.5012, 0.5812], ["C", 0.9987, 0.8345, 0.5812], ["C", 0.0011, 0.3359, 0.5819], ["Si", 0.1661, 0.6665, 0.5401], ["Si", 0.3338, 0.0005, 0.5407], ["Si", 0.1667, 0.167, 0.5406], ["Si", 0.3328, 0.4993, 0.5403], ["Si", 0.5001, 0.8338, 0.5405], ["Si", 0.4988, 0.3327, 0.5407], ["Si", 0.6666, 0.6664, 0.5402], ["Si", 0.833, 0.0002, 0.5402], ["Si", 0.6663, 0.1662, 0.5406], ["Si", 0.8335, 0.5003, 0.5402], ["Si", 0.9996, 0.8336, 0.5401], ["Si", 0.0004, 0.334, 0.5405], ["C", 0.1667, 0.5, 0.5267], ["C", 0.3333, 0.8333, 0.5267], ["C", 0.1667, 1.0, 0.5267], ["C", 0.3333, 0.3333, 0.5267], ["C", 0.5, 0.6667, 0.5267], ["C", 0.5, 0.1667, 0.5267], ["C", 0.6667, 0.5, 0.5267], ["C", 0.8333, 0.8333, 0.5267], ["C", 0.6667, 1.0, 0.5267], ["C", 0.8333, 0.3333, 0.5267], ["C", 0.0, 0.6667, 0.5267], ["C", 0.0, 0.1667, 0.5267], ["Si", 0.1667, 0.5, 0.4856], ["Si", 0.3333, 0.8333, 0.4856], ["Si", 0.1667, 1.0, 0.4856], ["Si", 0.3333, 0.3333, 0.4856], ["Si", 0.5, 0.6667, 0.4856], ["Si", 0.5, 0.1667, 0.4856], ["Si", 0.6667, 0.5, 0.4856], ["Si", 0.8333, 0.8333, 0.4856], ["Si", 0.6667, 1.0, 0.4856], ["Si", 0.8333, 0.3333, 0.4856], ["Si", 0.0, 0.6667, 0.4856], ["Si", 0.0, 0.1667, 0.4856], ["C", 0.1667, 0.6667, 0.4719], ["C", 0.3333, 0.0, 0.4719], ["C", 0.1667, 0.1667, 0.4719], ["C", 0.3333, 0.5, 0.4719], ["C", 0.5, 0.8333, 0.4719], ["C", 0.5, 0.3333, 0.4719], ["C", 0.6667, 0.6667, 0.4719], ["C", 0.8333, 0.0, 0.4719], ["C", 0.6667, 0.1667, 0.4719], ["C", 0.8333, 0.5, 0.4719], ["C", 0.0, 0.8333, 0.4719], ["C", 0.0, 0.3333, 0.4719], ["Si", 0.1667, 0.6667, 0.4309], ["Si", 0.3333, 0.0, 0.4309], ["Si", 0.1667, 0.1667, 0.4309], ["Si", 0.3333, 0.5, 0.4309], ["Si", 0.5, 0.8333, 0.4309], ["Si", 0.5, 0.3333, 0.4309], ["Si", 0.6667, 0.6667, 0.4309], ["Si", 0.8333, 0.0, 0.4309], ["Si", 0.6667, 0.1667, 0.4309], ["Si", 0.8333, 0.5, 0.4309], ["Si", 0.0, 0.8333, 0.4309], ["Si", 0.0, 0.3333, 0.4309], ["C", 1.0, 0.5, 0.4174], ["C", 0.1667, 0.8333, 0.4174], ["C", 0.0, 0.0, 0.4174], ["C", 0.1667, 0.3333, 0.4174], ["C", 0.3333, 0.6667, 0.4174], ["C", 0.3333, 0.1667, 0.4174], ["C", 0.5, 0.5, 0.4174], ["C", 0.6667, 0.8333, 0.4174], ["C", 0.5, 1.0, 0.4174], ["C", 0.6667, 0.3333, 0.4174], ["C", 0.8333, 0.6667, 0.4174], ["C", 0.8333, 0.1667, 0.4174], ["Si", 1.0, 0.5, 0.3763], ["Si", 0.1667, 0.8333, 0.3763], ["Si", 0.0, 0.0, 0.3763], ["Si", 0.1667, 0.3333, 0.3763], ["Si", 0.3333, 0.6667, 0.3763], ["Si", 0.3333, 0.1667, 0.3763], ["Si", 0.5, 0.5, 0.3763], ["Si", 0.6667, 0.8333, 0.3763], ["Si", 0.5, 1.0, 0.3763], ["Si", 0.6667, 0.3333, 0.3763], ["Si", 0.8333, 0.6667, 0.3763], ["Si", 0.8333, 0.1667, 0.3763], ["C", 0.1667, 0.6667, 0.3626], ["C", 0.3333, 0.0, 0.3626], ["C", 0.1667, 0.1667, 0.3626], ["C", 0.3333, 0.5, 0.3626], ["C", 0.5, 0.8333, 0.3626], ["C", 0.5, 0.3333, 0.3626], ["C", 0.6667, 0.6667, 0.3626], ["C", 0.8333, 0.0, 0.3626], ["C", 0.6667, 0.1667, 0.3626], ["C", 0.8333, 0.5, 0.3626], ["C", 0.0, 0.8333, 0.3626], ["C", 0.0, 0.3333, 0.3626], ["H", 0.1667, 0.6667, 0.3393], ["H", 0.3333, 0.0, 0.3393], ["H", 0.1667, 0.1667, 0.3393], ["H", 0.3333, 0.5, 0.3393], ["H", 0.5, 0.8333, 0.3393], ["H", 0.5, 0.3333, 0.3393], ["H", 0.6667, 0.6667, 0.3393], ["H", 0.8333, 0.0, 0.3393], ["H", 0.6667, 0.1667, 0.3393], ["H", 0.8333, 0.5, 0.3393], ["H", 0.0, 0.8333, 0.3393], ["H", 0.0, 0.3333, 0.3393], ["Si", 0.0005, 0.4987, 0.0002], ["Si", 0.1668, 0.8328, 0.9993], ["Si", 0.0005, 0.9997, 0.0015], ["Si", 0.1687, 0.3355, 0.0011], ["Si", 0.3366, 0.6679, 0.001], ["Si", 0.3284, 0.1654, 0.9974], ["Si", 0.4964, 0.4951, 0.0003], ["Si", 0.6661, 0.8292, 0.0002], ["Si", 0.5017, 0.9988, 0.9993], ["Si", 0.6685, 0.3318, 0.9991], ["Si", 0.8336, 0.6642, 0.0003], ["Si", 0.836, 0.1655, 0.9996], ["C", 0.1672, 0.6658, 0.0134], ["C", 0.3344, 0.0007, 0.0119], ["C", 0.1671, 0.1674, 0.014], ["C", 0.3348, 0.5009, 0.0145], ["C", 0.5022, 0.834, 0.0138], ["C", 0.4992, 0.3293, 0.0122], ["C", 0.6652, 0.6632, 0.0136], ["C", 0.8318, 0.998, 0.0135], ["C", 0.6684, 0.1655, 0.0129], ["C", 0.8341, 0.4978, 0.0136], ["C", 0.0008, 0.8322, 0.0137], ["C", 0.9995, 0.3323, 0.0135], ["Si", 0.1664, 0.6664, 0.0545], ["Si", 0.3335, 0.0005, 0.0538], ["Si", 0.1673, 0.1669, 0.0546], ["Si", 0.3338, 0.5003, 0.055], ["Si", 0.5006, 0.8336, 0.0547], ["Si", 0.4995, 0.332, 0.0539], ["Si", 0.6661, 0.6659, 0.0545], ["Si", 0.8326, 0.9997, 0.0546], ["Si", 0.667, 0.1664, 0.0543], ["Si", 0.8334, 0.4993, 0.0545], ["Si", 0.0003, 0.8329, 0.0546], ["Si", 0.9994, 0.3329, 0.0546], ["C", 0.1667, 0.5, 0.0682], ["C", 0.3333, 0.8333, 0.0682], ["C", 0.1667, 1.0, 0.0682], ["C", 0.3333, 0.3333, 0.0682], ["C", 0.5, 0.6667, 0.0682], ["C", 0.5, 0.1667, 0.0682], ["C", 0.6667, 0.5, 0.0682], ["C", 0.8333, 0.8333, 0.0682], ["C", 0.6667, 1.0, 0.0682], ["C", 0.8333, 0.3333, 0.0682], ["C", 0.0, 0.6667, 0.0682], ["C", 0.0, 0.1667, 0.0682], ["Si", 0.1667, 0.5, 0.1093], ["Si", 0.3333, 0.8333, 0.1093], ["Si", 0.1667, 1.0, 0.1093], ["Si", 0.3333, 0.3333, 0.1093], ["Si", 0.5, 0.6667, 0.1093], ["Si", 0.5, 0.1667, 0.1093], ["Si", 0.6667, 0.5, 0.1093], ["Si", 0.8333, 0.8333, 0.1093], ["Si", 0.6667, 1.0, 0.1093], ["Si", 0.8333, 0.3333, 0.1093], ["Si", 0.0, 0.6667, 0.1093], ["Si", 0.0, 0.1667, 0.1093], ["C", 0.1667, 0.6667, 0.123], ["C", 0.3333, 0.0, 0.123], ["C", 0.1667, 0.1667, 0.123], ["C", 0.3333, 0.5, 0.123], ["C", 0.5, 0.8333, 0.123], ["C", 0.5, 0.3333, 0.123], ["C", 0.6667, 0.6667, 0.123], ["C", 0.8333, 0.0, 0.123], ["C", 0.6667, 0.1667, 0.123], ["C", 0.8333, 0.5, 0.123], ["C", 0.0, 0.8333, 0.123], ["C", 0.0, 0.3333, 0.123], ["Si", 0.1667, 0.6667, 0.164], ["Si", 0.3333, 0.0, 0.164], ["Si", 0.1667, 0.1667, 0.164], ["Si", 0.3333, 0.5, 0.164], ["Si", 0.5, 0.8333, 0.164], ["Si", 0.5, 0.3333, 0.164], ["Si", 0.6667, 0.6667, 0.164], ["Si", 0.8333, 0.0, 0.164], ["Si", 0.6667, 0.1667, 0.164], ["Si", 0.8333, 0.5, 0.164], ["Si", 0.0, 0.8333, 0.164], ["Si", 0.0, 0.3333, 0.164], ["C", 1.0, 0.5, 0.1775], ["C", 0.1667, 0.8333, 0.1775], ["C", 0.0, 0.0, 0.1775], ["C", 0.1667, 0.3333, 0.1775], ["C", 0.3333, 0.6667, 0.1775], ["C", 0.3333, 0.1667, 0.1775], ["C", 0.5, 0.5, 0.1775], ["C", 0.6667, 0.8333, 0.1775], ["C", 0.5, 1.0, 0.1775], ["C", 0.6667, 0.3333, 0.1775], ["C", 0.8333, 0.6667, 0.1775], ["C", 0.8333, 0.1667, 0.1775], ["Si", 1.0, 0.5, 0.2186], ["Si", 0.1667, 0.8333, 0.2186], ["Si", 0.0, 0.0, 0.2186], ["Si", 0.1667, 0.3333, 0.2186], ["Si", 0.3333, 0.6667, 0.2186], ["Si", 0.3333, 0.1667, 0.2186], ["Si", 0.5, 0.5, 0.2186], ["Si", 0.6667, 0.8333, 0.2186], ["Si", 0.5, 1.0, 0.2186], ["Si", 0.6667, 0.3333, 0.2186], ["Si", 0.8333, 0.6667, 0.2186], ["Si", 0.8333, 0.1667, 0.2186], ["C", 0.1667, 0.6667, 0.2323], ["C", 0.3333, 0.0, 0.2323], ["C", 0.1667, 0.1667, 0.2323], ["C", 0.3333, 0.5, 0.2323], ["C", 0.5, 0.8333, 0.2323], ["C", 0.5, 0.3333, 0.2323], ["C", 0.6667, 0.6667, 0.2323], ["C", 0.8333, 0.0, 0.2323], ["C", 0.6667, 0.1667, 0.2323], ["C", 0.8333, 0.5, 0.2323], ["C", 0.0, 0.8333, 0.2323], ["C", 0.0, 0.3333, 0.2323], ["H", 0.1667, 0.6667, 0.2556], ["H", 0.3333, 0.0, 0.2556], ["H", 0.1667, 0.1667, 0.2556], ["H", 0.3333, 0.5, 0.2556], ["H", 0.5, 0.8333, 0.2556], ["H", 0.5, 0.3333, 0.2556], ["H", 0.6667, 0.6667, 0.2556], ["H", 0.8333, 0.0, 0.2556], ["H", 0.6667, 0.1667, 0.2556], ["H", 0.8333, 0.5, 0.2556], ["H", 0.0, 0.8333, 0.2556], ["H", 0.0, 0.3333, 0.2556], ["Mg", 0.6768, 0.6832, 0.7627], ["O", 0.664, 0.6466, 0.8038], ["O", 0.4947, 0.6208, 0.9146], ["O", 0.4989, 0.5185, 0.6303], ["Hf", 0.3539, 0.812, 0.8219], ["Mg", 0.1747, 0.689, 0.7151], ["O", 0.3358, 0.787, 0.9103], ["O", 0.5184, 0.9997, 0.9633], ["Mg", 0.3886, 0.5596, 0.7177], ["O", 0.3163, 0.1538, 0.632], ["O", 0.0376, 0.679, 0.911], ["O", 0.4412, 0.5727, 0.8567], ["O", 0.8375, 0.8358, 0.6793], ["O", 0.9801, 0.669, 0.6807], ["Hf", 0.1943, 0.8136, 0.8807], ["O", 0.6797, 0.3441, 0.7346], ["O", 0.341, 0.3695, 0.6869], ["O", 0.0312, 0.0486, 0.7377], ["O", 0.9932, 0.9964, 0.631], ["Hf", 0.1778, 0.6693, 0.9399], ["O", 0.9652, 0.828, 0.8014], ["O", 0.1664, 0.8259, 0.9637], ["O", 0.8571, 0.7177, 0.7455], ["O", 0.5751, 0.1926, 0.9022], ["O", 0.6981, 0.0068, 0.69], ["O", 0.9857, 0.1502, 0.6811], ["O", 0.014, 0.7762, 0.8568], ["Hf", 0.8174, 0.0073, 0.6561], ["O", 0.2975, 0.8372, 0.6814], ["Hf", 0.5001, 0.8661, 0.7603], ["Mg", 0.8877, 0.7487, 0.8918], ["O", 0.493, 0.9927, 0.7933], ["O", 0.1781, 0.522, 0.6801], ["O", 0.6652, 0.8208, 0.9639], ["Mg", 0.4067, 0.153, 0.8774], ["O", 0.0186, 0.5499, 0.7467], ["O", 0.1697, 0.3357, 0.6325], ["Hf", 0.133, 0.041, 0.9317], ["O", 0.8479, 0.3379, 0.9154], ["O", 0.6817, 0.9901, 0.9161], ["O", 0.6797, 0.8353, 0.6302], ["O", 0.6819, 0.3266, 0.9633], ["O", 0.8232, 0.6512, 0.9655], ["Mg", 0.4744, 0.8467, 0.695], ["Hf", 0.8398, 0.3824, 0.7636], ["Hf", 0.3404, 0.5183, 0.6573], ["O", 0.932, 0.9214, 0.9132], ["O", 0.8427, 0.21, 0.7363], ["Hf", 0.1944, 0.0317, 0.7244], ["O", 0.8359, 0.6698, 0.6311], ["O", 0.8318, 0.3303, 0.6802], ["O", 0.3641, 0.7145, 0.7318], ["O", 0.7296, 0.5781, 0.9124], ["O", 0.5718, 0.2183, 0.8459], ["O", 0.0048, 0.5002, 0.9635], ["Hf", 0.809, 0.4728, 0.6576], ["O", 0.9943, 0.0003, 0.9664], ["Mg", 0.5652, 0.7141, 0.8283], ["Mg", 0.6575, 0.6686, 0.6561], ["Mg", 0.6577, 0.6439, 0.9449], ["O", 0.3592, 0.2078, 0.737], ["Mg", 0.8313, 0.9789, 0.9418], ["O", 0.5228, 0.0045, 0.7283], ["O", 0.1539, 0.8277, 0.6297], ["Mg", 0.3766, 0.0338, 0.6584], ["O", 0.1677, 0.0149, 0.6809], ["O", 0.5781, 0.9073, 0.8416], ["O", 0.1662, 0.8482, 0.7388], ["O", 0.7902, 0.1749, 0.8589], ["O", 0.3052, 0.1634, 0.9619], ["Mg", 0.0187, 0.3291, 0.9373], ["Hf", 0.8557, 0.0419, 0.7245], ["O", 0.6783, 0.5184, 0.6821], ["Mg", 0.3333, 0.6177, 0.8852], ["Hf", 0.5728, 0.5375, 0.8813], ["Hf", 0.5039, 0.3613, 0.7118], ["O", 0.1893, 0.7869, 0.7983], ["O", 0.247, 0.6873, 0.856], ["Hf", 0.8213, 0.6588, 0.8271], ["O", 0.1989, 0.4954, 0.9181], ["O", 0.5402, 0.5362, 0.7346], ["Hf", 0.0159, 0.8449, 0.6579], ["O", 0.4957, 0.6748, 0.6809], ["O", 0.1353, 0.2169, 0.9196], ["Mg", 0.1807, 0.6814, 0.6539], ["O", 0.4844, 0.4885, 0.9646], ["O", 0.9954, 0.5038, 0.6318], ["O", 0.4175, 0.3444, 0.8971], ["O", 0.243, 0.0034, 0.9006], ["Mg", 0.8205, 0.6732, 0.7067], ["O", 0.6709, 0.3449, 0.6292], ["O", 0.6923, 0.8816, 0.7494], ["Mg", 0.8388, 0.5128, 0.9388], ["Hf", 0.324, 0.4036, 0.9318], ["Mg", 0.1878, 0.1886, 0.6595], ["Hf", 0.0149, 0.7204, 0.7698], ["Mg", 0.7211, 0.9653, 0.8747], ["O", 0.8428, 0.1648, 0.9627], ["Hf", 0.6658, 0.1837, 0.7075], ["O", 0.4985, 0.001, 0.6316], ["O", 0.3445, 0.6821, 0.9654], ["O", 0.7367, 0.7481, 0.8605], ["Mg", 0.5064, 0.8197, 0.9375], ["Mg", 0.1352, 0.9037, 0.8245], ["O", 0.8599, 0.5373, 0.7935], ["Hf", 0.7414, 0.3172, 0.8761], ["O", 0.4395, 0.724, 0.795], ["O", 0.3119, 0.9628, 0.8471], ["O", 0.1746, 0.3536, 0.9662], ["O", 0.7931, 0.2412, 0.7951], ["Hf", 0.6472, 0.1156, 0.8233], ["O", 0.7372, 0.4935, 0.8586], ["O", 0.319, 0.6567, 0.6291], ["Hf", 0.6661, 0.16, 0.9367], ["O", 0.5113, 0.1984, 0.6865], ["O", 0.8489, 0.1713, 0.6303], ["Mg", 0.005, 0.3382, 0.6619]]}, "definitions": "The barrier for holes is the channel's valence edge less the insulator's, and that for electrons is the insulator's conduction edge less the channel's. By our own rule, the glass's valence edge passes over one filled level for every 20 anions, which in oxides usually puts it 0.2 to 0.7 eV under the highest, and with nitrogen can put it further. Its conduction edge passes over up to as many empty levels that are spread over fewer than ten atoms.", "run_times": ["r²SCAN and HSE06 on the channel's crystal (8 atoms): 8 s on 16 vCPUs (Intel Xeon).", "melt, quench and vibrations of the glass with PET-MAD, 6 runs (110 atoms): 1,648 to 2,528 s each on 4 vCPUs (AMD EPYC).", "r²SCAN relaxation of the glass in the DFT code, 6 runs (110 atoms): 123 to 495 s each on 16 vCPUs (AMD EPYC, Intel Xeon).", "levels of the glass in the DFT code, once with HSE06 and twice with dielectric-dependent PBE0, 6 runs (110 atoms): 381 to 506 s each on 16 vCPUs (AMD EPYC).", "melt and quench of the insulator on the channel with PET-MAD, 10 runs (285 atoms): 693 to 1,690 s each on 16 vCPUs (AMD EPYC, Intel Xeon).", "r²SCAN relaxation of the stack in the DFT code, 10 runs (381 atoms): 191 to 573 s each on 16 vCPUs (AMD EPYC, Intel Xeon)."]}